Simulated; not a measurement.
{"formula": "ErPtAl", "space_group": "Pnma", "property": "Bader charges", "method": {"name": "r²SCAN, with Bader's analysis of the density", "program": "our DFT code", "known_error": "In our tests on ten compounds of lanthanides with 4f in the core, our DFT code's charge on the lanthanide was 0.03 to 0.08 e higher than VASP's, and no other element's differed by more."}, "notes": ["A Bader charge is not an oxidation state: in a salt it's usually smaller, and in an alloy it also counts how the atoms share the space.", "Our own script averages the atoms' charges, and gives any maximum of the density on a bond between two like atoms of a non-metal or metalloid to those atoms.", "Electrons between the atoms, as in an electride, count as an atom's unless the density has a maximum there.", "The values leave out spin–orbit coupling.", "The remaining notes are on the crystal's structure and ground state.", "Er is calculated as trivalent, with its 4f electrons held in the core, so their moment and levels are left out. Its PAW file is pslibrary's, regenerated with an added f projector that was set by agreement with VASP.", "The ground state's values with spin–orbit coupling are our DFT code's without it, plus the changes that VASP finds in r²SCAN, since our DFT code can't add it with our PAW files that hold 4f electrons in the core."], "caution": "The crystal's structure or ground state is in some doubt; see the notes after the results.", "values": {"mean_charges_e": {"Er": 1.62, "Pt": -3.17, "Al": 1.55}, "mean_basin_volumes_Å3": {"Er": 15.4, "Pt": 33.0, "Al": 8.9}}, "structure": {"cell": {"a": 6.803, "b": 4.381, "c": 7.688}, "sites": [["Er", "4c", 0.0292, 0.25, 0.1808], ["Pt", "4c", 0.27, 0.25, 0.8821], ["Al", "4c", 0.1435, 0.25, 0.5629]], "relaxed_in": "r²SCAN", "starting_structure": "a calculated one from the Materials Project"}, "ground_state": {"method": "r²SCAN", "program": "our DFT code", "energy_above_hull_meV_per_atom": 0, "magnetic_order_without_4f_moments": "none"}, "notes_on_the_results": {"notes": ["The remaining notes are on the crystal's structure and ground state.", "Learned potentials relaxed some other structures of this formula and put them higher, and DFT didn't calculate them, so one may still be lower."]}, "run_times": {"this_property": ["Our DFT code, r²SCAN single point with Bader charges (12 atoms, 400 k-points): 18 s on 16 vCPUs (AMD EPYC)."]}}